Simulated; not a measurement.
{"formula": "In2Ta2NbSe6", "space_group": "R32", "property": "relaxed structure and formation energy", "method": {"name": "r²SCAN", "program": "dft", "known_error": "On layered and molecular crystals in our tests, it missed measured formation enthalpies by 0.09 eV per atom on average, and without dispersion forces made volumes 4% too large. Its competing phases and elements may have used any of our builds. Put on one zero, their energies agreed within 0.13 meV per atom in nine of ten, but about one magnetic run in fifty ended in another state."}, "notes": ["A learned potential took the relaxation's first steps, and DFT finished it. No distortion of lower symmetry was looked for, except any that an order of spins or orbitals brings, so the crystal may be unstable against one.", "The values with spin–orbit coupling rest on a further run, with no atom moved. All the others leave it out.", "The hull is built from a list of measured and predicted phases of these elements, in the same method. Most of those were relaxed by a learned potential and then loosely by DFT, which in a few left the potential's cell as it was.", "In our tests the cohesive energies of 22 transition metals missed by 0.4 eV per atom on average, and a compound carries its elements' errors in proportion.", "The states at the Fermi level are averaged over about 0.1 eV.", "Our list of phases has no other structure of this formula, so none was compared."], "caution": "Some of these results are doubtful; see the notes after them.", "structure": {"cell": {"a": 6.052, "c": 25.683}, "sites": [["In", "6c", 0, 0, 0.1483], ["Ta", "6c", 0, 0, 0.3331], ["Nb", "3a", 0, 0, 0], ["Se", "18f", 0.0009, 0.3389, 0.0642]], "relaxed_in": "r²SCAN", "before_relaxation": {"source": "a calculated one, made by putting other elements into a structure from the Materials Project or the Crystallography Open Database and relaxing it with the learned potential PET-OMat", "space_group": "R32", "cell": {"a": 6.085, "c": 25.077}, "sites": [["In", "6c", 0, 0, 0.1664], ["Ta", "6c", 0, 0, 0.3331], ["Nb", "3a", 0, 0, 0], ["Se", "18f", 0.0019, 0.3385, 0.0663]]}}, "values": {"formation_energy_eV_per_atom": -0.83, "energy_above_hull_meV_per_atom": 7, "cohesive_energy_eV_per_atom": 4.68, "band_gap_eV": 0.0, "states_at_fermi_level_per_eV_per_atom": 0.3, "unenhanced_sommerfeld_coefficient_mJ_per_K2_per_mol_of_atoms": 0.7, "density_g_per_cm3": 7.08, "volume_Å3_per_atom": 24.68, "magnetic_order": "none", "formation_energy_with_spin_orbit_eV_per_atom": -0.825, "band_gap_with_spin_orbit_eV": 0.0, "states_at_fermi_level_with_spin_orbit_per_eV_per_atom": 0.29, "dimensions_of_bonding": 2, "is_polar": false, "nearest_neighbours_Å": {"Ta–Se": 2.59, "Nb–Se": 2.63, "In–Se": 2.98}, "neighbours": {"In": "3 Se at 2.98 Å and 3 In at 3.62 Å", "Ta": "6 Se (3 at 2.59 and 3 at 2.60 Å), 3 Nb at 3.49 Å and 3 Ta at 3.49 Å [TaSe₆ trigonal prism]", "Nb": "6 Se at 2.63 Å and 6 Ta at 3.49 Å [NbSe₆ trigonal prism]", "Se": "2 Ta at 2.59 and 2.60 Å, 1 Nb at 2.63 Å and 1 In at 2.98 Å"}, "shortest_distances_of_other_pairs_Å": {"In–Nb": 3.81}, "lowest_mixture_of_other_formulas": [{"formula": "InTaSe2", "space_group": "P-6m2", "share_of_atoms": 0.364, "formation_energy_eV_per_atom": -0.745, "structure_is_from": "the Materials Project"}, {"formula": "InTa3Se6", "space_group": "P6_3/mcm", "share_of_atoms": 0.303, "formation_energy_eV_per_atom": -0.875, "structure_is_by_analogy": true}, {"formula": "Nb3Se4", "space_group": "P6_3/m", "share_of_atoms": 0.212, "formation_energy_eV_per_atom": -1.028, "structure_is_from": "the Materials Project"}, {"formula": "InSe", "space_group": "P6_3/mmc", "share_of_atoms": 0.121, "formation_energy_eV_per_atom": -0.682, "structure_is_from": "the Materials Project"}], "energy_above_that_mixture_meV_per_atom": 7}, "notes_on_the_results": {"notes": ["The crystal's relaxation moved far from the starting structure.", "Through its 3 Se, In shares a face with 1 Nb, and corners with 6 Ta. Through its 6 Se, Ta shares edges with 3 Ta and 3 Nb, and corners with 6 In. Through its 6 Se, Nb shares faces with 2 In, and edges with 6 Ta.", "The strongest bonds, judged by their lengths, form layers, and the shortest contact between those is In–In at 3.62 Å.", "The formation energy is relative to tetragonal In, bcc Ta, bcc Nb and trigonal Se.", "No lower state came from starting with parallel or opposed spins."]}, "run_times": {"relaxation_and_ground_state": ["The learned potential PET-MAD, first guess at the structure, which DFT may not use (11 atoms): 22 s on 4 vCPUs (Intel Xeon).", "r²SCAN single point, 6 runs (11 atoms): from 13 s (200 k-points, light settings) to 33 s (196 k-points, spin-polarised, light settings) on 4 vCPUs, summing to 2.4 min.", "r²SCAN single point, 3 runs (22 atoms, spin-polarised, light settings): from 31 s (98 k-points) to 48 s (100 k-points) on 16 vCPUs (AMD EPYC), summing to 2.0 min.", "r²SCAN relaxation, 2 runs (11 atoms): 18 s (320 k-points, 5 steps) and 25 s (196 k-points, 10 steps) on 16 vCPUs (AMD EPYC).", "r²SCAN single point with band energies (11 atoms, 196 k-points, bands at 98 k-points): 13 s on 16 vCPUs (AMD EPYC).", "r²SCAN single point with density of states (11 atoms, 108 k-points, 864-point k-mesh for the density of states): 13 s on 16 vCPUs (AMD EPYC).", "r²SCAN+SOC single point with density of states (11 atoms, 108 k-points, 864-point k-mesh for the density of states): 44 s on 16 vCPUs (AMD EPYC).", "Together these used 73 vCPU-minutes."]}}